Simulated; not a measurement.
{"formula": "La4Ag", "space_group": "I4/mmm", "property": "relaxed structure and formation energy", "method": {"name": "r²SCAN", "program": "dft", "known_error": "On alloys and other crystals with few anions or none in our tests, it missed measured formation enthalpies by 0.05 eV per atom and volumes by 1.5% on average. Its competing phases and elements may have used any of our builds. Put on one zero, their energies agreed within 0.13 meV per atom in nine of ten, but about one magnetic run in fifty ended in another state."}, "notes": ["The hull is built from a list of measured and predicted phases of these elements, in the same method. Most of those were relaxed by a learned potential and then loosely by DFT, which in a few left the potential's cell as it was.", "In our tests the cohesive energies of 22 transition metals missed by 0.4 eV per atom on average, and a compound carries its elements' errors in proportion.", "The states at the Fermi level are averaged over about 0.1 eV.", "A label such as La1 counts that element's sites, in the structure's order.", "The formation energy is relative to double hcp La and fcc Ag.", "r²SCAN can give a metal moments that are too large, or that the real one lacks, and can choose the wrong order."], "structure": {"cell": {"a": 3.82, "c": 23.528}, "sites": [["La", "4e", 0, 0, 0.1947], ["La", "4e", 0, 0, 0.419], ["Ag", "2a", 0, 0, 0]], "relaxed_in": "r²SCAN", "before_relaxation": {"source": "a calculated one from the Alexandria database", "space_group": "I4/mmm", "cell": {"a": 3.819, "c": 22.788}, "sites": [["La", "4e", 0, 0, 0.195], ["La", "4e", 0, 0, 0.417], ["Ag", "2a", 0, 0, 0]]}}, "values": {"formation_energy_eV_per_atom": -0.132, "energy_above_hull_meV_per_atom": 0, "cohesive_energy_eV_per_atom": 3.85, "band_gap_eV": 0.0, "states_at_fermi_level_per_eV_per_atom": 0.85, "unenhanced_sommerfeld_coefficient_mJ_per_K2_per_mol_of_atoms": 2.0, "density_g_per_cm3": 6.42, "volume_Å3_per_atom": 34.34, "magnetic_order": "ferromagnetic", "kind_of_order_is_decided_in_this_method": true, "net_moment_μB_per_formula_unit": 1.1, "dimensions_of_bonding": 3, "is_polar": false, "nearest_neighbours_Å": {"La–Ag": 3.31, "La–La": 3.75}, "neighbours": {"La1": "12 La (4 at 3.75, 4 at 3.80 and 4 at 3.82 Å) [cuboctahedron]", "La2": "4 Ag at 3.31 Å and 9 La (4 at 3.80, 1 at 3.81 and 4 at 3.82 Å)", "Ag": "8 La at 3.31 Å [cube]"}, "shortest_distances_of_other_pairs_Å": {"Ag–Ag": 3.82}, "lowest_mixture_of_other_formulas": [{"formula": "La2Ag", "space_group": "Pnma", "share_of_atoms": 0.6, "formation_energy_eV_per_atom": -0.181, "structure_is_by_analogy": true}, {"formula": "La", "share_of_atoms": 0.4}], "energy_above_that_mixture_meV_per_atom": -24}, "notes_on_the_results": {"notes": ["DFT reaches this structure both by itself and after a learned potential has taken the relaxation's first steps. No distortion of lower symmetry was looked for, except any that an order of spins or orbitals brings, so the crystal may be unstable against one.", "Another structure of this formula, one from Alexandria in space group I4/m, lies 29 meV per atom above the crystal."]}, "run_times": {"relaxation_and_ground_state": ["The learned potential PET-MAD, first guess at the structure, which DFT may not use (5 atoms): 16 s on 4 vCPUs (AMD EPYC).", "r²SCAN single point, 39 runs: from 6 s (5 atoms, 243 k-points, light settings) to 87 s (10 atoms, 100 k-points, spin-polarised, light settings) on 4 vCPUs (AMD EPYC), summing to 21 min.", "r²SCAN single point, 9 runs (10 atoms, spin-polarised): from 19 s (100 k-points, light settings) to 80 s (315 k-points) on 16 vCPUs (AMD EPYC), summing to 5.3 min.", "r²SCAN relaxation, 3 runs (5 atoms): from 11 s (256 k-points, 2 steps) to 24 s (100 k-points, spin-polarised, 5 steps) on 4 vCPUs (AMD EPYC), summing to 52 s.", "r²SCAN relaxation, 7 runs (spin-polarised): from 13 s (5 atoms, 256 k-points, 3 steps) to 86 s (10 atoms, 128 k-points, 5 steps) on 16 vCPUs (AMD EPYC), summing to 4.4 min.", "r²SCAN single point with band energies (5 atoms, 675 k-points, bands at 119 k-points, spin-polarised): 21 s on 16 vCPUs (AMD EPYC).", "Together these used 4.2 vCPU-hours."]}}